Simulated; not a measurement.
{"formula": "TaVTe4", "space_group": "P2/m", "property": "one free layer's structure and bands, and the energy to peel it off the crystal", "method": {"name": "r²SCAN+rVV10", "program": "dft", "known_error": "Layers with moments or a Hubbard U are all but untested against measurement, and in our tests of r²SCAN+rVV10 on others its exfoliation energies lay within the wide scatter of measurements for three crystals and 35% under the one measurement for a fourth, and of gapless layers only graphene has been compared, whose work function it put 0.3 eV too low."}, "notes": ["The layer's values leave out spin–orbit coupling.", "The free layer keeps the order of spins that it has within the crystal, and no other was tried.", "r²SCAN can give a metal moments that the real one lacks, so the layer's may be false, and so may the bands that it has with them.", "The shortest contact between the crystal's layers is Te–Te.", "The layer was relaxed with about 14 Å of vacuum between its images, keeping its symmetry, and wasn't tested for distortions or unstable vibrations. Its cell is converged to about 0.3% by its stress, with any steps made between relaxations in fixed cells.", "The space group and the ground state are the bulk crystal's, as are the sizes of the errors in the later notes, though their warnings about the method hold for the layer too.", "The remaining notes are on the crystal's structure and ground state.", "r²SCAN+rVV10 can give a metal moments that are too large, or that the real one lacks, and can choose the wrong order."], "caution": "Some of these results are doubtful; see the notes after them.", "values": {"exfoliation_energy_meV_per_Å2": 20.9, "exfoliation_energy_meV_per_atom": 82, "exfoliation_energy_from_a_better_stacking_meV_per_Å2": 21.5, "layer_band_gap_eV": 0.0, "layer_work_function_eV": 4.85, "layer_magnetic_order": "antiferromagnetic", "layer_thickness_between_outermost_nuclei_Å": 3.55, "layer_strain_when_freed_percent": 0.0, "layer_spacing_in_the_crystal_Å": 7.01, "shortest_contact_between_layers_Å": 4.06}, "structure": {"free_layer": {"layer_group_in_its_standard_setting": "p2/m11", "cell": {"a": 3.656, "b": 12.942, "gamma": 90.0}, "columns": ["element", "x", "y", "height_Å", "moment_within_its_sphere_μB"], "atoms": [["Ta", 0.0, 0.0, 0.0, 0.0], ["Ta", 0.0, 0.5, 0.0, 0.0], ["V", 0.5, 0.25, 0.0, 1.84], ["V", 0.5, 0.75, 0.0, -1.84], ["Te", 0.5, 0.4135, -1.773, -0.01], ["Te", 0.5, 0.9135, -1.773, 0.01], ["Te", 0.0, 0.1678, -1.738, -0.07], ["Te", 0.0, 0.6678, -1.738, 0.07], ["Te", 0.0, 0.3322, 1.738, -0.07], ["Te", 0.0, 0.8322, 1.738, 0.07], ["Te", 0.5, 0.0865, 1.773, -0.01], ["Te", 0.5, 0.5865, 1.773, 0.01]], "relaxed_in": "r²SCAN+rVV10"}, "bulk_crystal": {"cell": {"a": 6.471, "b": 3.656, "c": 7.322, "beta": 106.79}, "sites": [["Ta", "1a", 0, 0, 0], ["V", "1e", 0.5, 0.5, 0], ["Te", "2m", 0.2544, 0, 0.7519], ["Te", "2n", 0.2553, 0.5, 0.2527]], "relaxed_in": "r²SCAN+rVV10", "starting_structure": "a calculated one from the Alexandria database"}}, "ground_state": {"method": "r²SCAN+rVV10", "program": "dft", "energy_above_hull_meV_per_atom": 44, "magnetic_order": "antiferromagnetic"}, "notes_on_the_results": {"notes": ["By an estimate from runs of rigid layers, the crystal would gain 0.5 meV/Å² by sliding its layers to another stacking.", "The layer's bands touch or nearly do, so in this method any gap is under 0.05 eV.", "The cell given is the layer's magnetic one, with 2 times the area of its chemical cell.", "The remaining notes are on the crystal's structure and ground state.", "The ground state's bands, in r²SCAN+rVV10, touch or overlap only slightly, and that functional can close a real gap."]}, "run_times": {"this_property": ["r²SCAN+rVV10 single point, 11 runs (12 atoms, spin-polarised): from 23 s (75 k-points, cell with vacuum) to 1.7 min (750 k-points) on 16 vCPUs (AMD EPYC), summing to 13 min.", "r²SCAN+rVV10 relaxation in a fixed cell, 3 runs (12 atoms, 75 k-points, spin-polarised, cell with vacuum): from 35 s to 37 s (both of those: 4 steps) on 16 vCPUs (AMD EPYC), summing to 1.8 min.", "r²SCAN+rVV10 single point with band energies, 3 runs (12 atoms, 75 k-points, spin-polarised, cell with vacuum): from 30 s (bands at 15 k-points) to 65 s (bands at 113 k-points) on 16 vCPUs (AMD EPYC), summing to 2.4 min.", "Together these used 4.5 vCPU-hours."]}}